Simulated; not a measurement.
{"step": "Mo(C6H6)(CO)3* + O* → Mo(cyclo[CCHCHCHCHCH])(CO)3* + OH*", "covered_by": "O*, 16 in the cell, or 9.1 a nm²", "abbreviations": {"C6H6": "benzene, C6H6"}, "face": "Mo(110)", "about": "Part of a network of reactions for the thermal atomic layer deposition of Mo on itself. The slab was cut from the crystal at rev-vdW-DF2's lattice (a = 3.149 Å), and is 6.7 Å thick, with its lowest 50% of atoms held. In rev-vdW-DF2's tests of this slab with Cl, CO and an adatom, a finer k-mesh than the energies' moved an energy of adsorption by up to 0.03 eV (1.5%), a wider cell (where the site was the same) by 0.02 eV (0.8%), and more held layers by 0.02 eV (0.9%), where the percentages are of those energies' mean size. ", "method": "Plane-wave PAW DFT in our DFT code. rev-vdW-DF2 made the structures and vibrations, from starts that learned potentials proposed, and r²SCAN+rVV10, optB88-vdW and RPBE are single points on those structures. optB88-vdW is close kin to rev-vdW-DF2, so their agreement shows little. RPBE has no dispersion, so it binds large fragments too weakly, to the slab and to each other. A star marks what is adsorbed. Energies are electronic, with no zero-point energy unless they say so. PET-MAD ran with D3 dispersion. The slab is Mo100, with its lowest 50 atoms held, in a cell of 1.75 nm² by 25 Å, with a dipole correction. Its k-mesh is 2×2 shifted for structures and 3×3 for energies, which are extrapolated from a Gaussian smearing of 0.2 eV. Each energy had a search for lower electronic states. rev-vdW-DF2's also tested for a magnet, and the other methods have spin only where it found one. In a bond or a structure the slab's atoms are marked (s) and the layer's (l), and z is from the slab's highest atom under the layer alone. Atoms count as bonded within 1.22 times the sum of their covalent radii plus 0.1 Å, and hollows of different stacking aren't told apart. Wavenumbers are with the slab held still, so by the reduced mass the stretch of a bond to one of its atoms is too low, by up to about half where that atom is much the lighter. The layer is held still too, so the stretch of a heavy atom's bond to one of its light atoms can be several times too low. The layer's copies are spectators, and whatever the equation names is added to them. Every structure has that same count, which stay whole on the slab but are arranged anew, and its energy is taken against the layer alone, as its own search arranged it, which needn't be the lowest way. What is added can squeeze the spectators into the rest of a small cell, which can cost more than on a wide face at this coverage. Only a metal atom that is added, bare or in a complex, may bond to spectators, and not if one of its ligands is their like. Any other bond to one counts as another species, and so as another step. Whether such a layer would form, or last at a process's temperature, isn't tested here. Each reactant and product is at its lowest found, in a cell of its own with the whole layer. But Mo(C6H6)(CO)3* was sought by landing the free molecule, so a lower form may lie behind a barrier. A path may pass through such a form, and the values still count from the given one.", "the_layer_alone_in_rev-vdW-DF2": {"copies_by_their_bonds": {"O to 3 Mo": 15, "O to 4 Mo": 1}}, "search": "The learned potential PET-MAD began 18 scans and 40 guesses with the bonds half made, tried tops in 64 further arrangements of the spectators, and refined the lowest. Another search began from a low pose of Mo(C6H6)(CO)3* that DFT had relaxed. DFT tried only the lowest few paths, and a lower one may exist. Moves between sites, of the spectators too, are taken to be faster than the step.", "known_errors": ["Against 15 barriers of small molecules on Ru, Rh, Ir and NiAl, derived from measurements (three are those of functionals that match molecular beams, one of them RPBE), the mean absolute error was 0.41 eV (46% of the mean size) in rev-vdW-DF2, 0.50 (55%) in r²SCAN+rVV10, 0.35 (39%) in optB88-vdW and 0.16 (18%) in RPBE. On average rev-vdW-DF2 put the 7 from the gas 0.56 eV (77%) too low, the 5 splittings on the surface 0.29 eV (31%) too low and the 3 recombinations 0.28 eV (22%) too high. In rev-vdW-DF2, 29 differences between them of over 0.2 eV (0.87 on average) were 58% off, and 86% had the right sign. So rev-vdW-DF2 missed our pass mark (0.2 eV and 25%, with differences under 50% off and 85% right in sign). RPBE met it. Trends between faces are barely tested. No measured case had a halogen, a precursor or a large ligand, or was on Mo or a silicide.", "In all 26 whole reactions that were checked against tabulated enthalpies (of metal halides, carbonyls and RuO₄), all four methods put the way from the gaseous precursor to the film too far uphill, by a mean 1.6 to 1.9 eV a molecule (47% to 57% of the mean size). Their spread doesn't show this error, and how it's shared among the steps is unknown.", "That check is of clean faces. Among spectators only two values were checked, water's binding among O on Ru and CO's barrier to burning among O on Rh (with 0.44 of a layer, against the measured 0.5), and the mean absolute error was 0.18 eV (20% of the mean size) in rev-vdW-DF2, 0.33 (37%) in r²SCAN+rVV10, 0.18 (21%) in optB88-vdW and 0.27 (30%) in RPBE. These are too few for a pass.", "A lower arrangement may exist. A fragment that is no step's reactant has seldom had such a start.", "Of 161 random states and tops on covered faces, a search twice as long from another seed found one lower by over 0.1 eV for 29 (18%), by 1.12 eV at most, and only a higher one for 25. It found one for 1 of the 2 that had none.", "In 14 random cases with no spin in the narrower cells, VASP's r²SCAN+rVV10 gave the saddles' heights over their two ends within 0.008 eV of this program's on average (1.0% of their mean size), and 0.04 eV at worst."], "outcome": "The top is a saddle that was converged on DFT's forces, with a negative curvature along its mode. DFT relaxations from its two sides gave the structures before and after it. Those could stop at 0.05 eV/Å, so either may be a shelf and no true minimum.", "top_above_the_reactants_eV": {"covered": {"rev-vdW-DF2": 2.88, "r²SCAN+rVV10": 3.01, "optB88-vdW": 2.93, "RPBE": 3.25, "range": "0.37 eV, 12% of their mean size (0.13 eV without RPBE)"}, "clean": {"rev-vdW-DF2": 2.45, "r²SCAN+rVV10": 2.56, "optB88-vdW": 2.55, "RPBE": 2.66}}, "rise_of_the_top_from_the_clean_face_eV": {"rev-vdW-DF2": 1.78, "r²SCAN+rVV10": 1.79, "optB88-vdW": 1.83, "RPBE": 2.17, "range": "0.39 eV, 21% of their mean size (0.05 eV without RPBE)", "signs": "agree"}, "rates": {"about": "By transition-state theory, at kT/h over the highest in free energy of the top and the two sides, with no tunnelling, diffusion or count of equivalent paths. Where two fragments meet, a constant is per site, and is to be multiplied by both coverages. The adsorbate's atoms vibrate harmonically on a rigid slab, with imaginary modes and those under 50 cm⁻¹ raised to that, which understates the entropy of what is loosely bound. They leave out the layer's own vibrations and the entropy of its arrangements. The products apart have no energy here, so no rise to them is counted.", "°C": [200, 300, 400], "forward": {"rev-vdW-DF2_zero_point_change_to_the_top_eV": -0.17, "rev-vdW-DF2_prefactor_over_the_top_at_300_°C_per_s": "2.4e+13", "log10_rate_constant_per_s": {"rev-vdW-DF2": [-15.5, -10.4, -6.8], "r²SCAN+rVV10": [-16.9, -11.6, -7.8], "optB88-vdW": [-16.1, -10.8, -7.2], "RPBE": [-19.5, -13.7, -9.6], "range": [4.0, 3.3, 2.8], "range_without_RPBE": [1.4, 1.2, 1.0]}}}, "in_rev-vdW-DF2": {"apart": {"Mo(C6H6)(CO)3*": "Mo to 3 Mo; C to 3 Mo (×3); O to 2 Mo (×2); O to 1 Mo", "O*": "O to 3 Mo"}, "along_the_path": {"before": {"eV_against_the_top_on_the_structures_mesh": -1.25, "parting_C6–H7_Å": 1.11, "forming_H7–O20_Å": 2.43, "bonded": "Mo to 4 Mo; C to 2 Mo (×2); C to 3 Mo (×2); O to 2 Mo; O to 1 Mo; O to 3 Mo"}, "top": {"eV_against_the_top_on_the_structures_mesh": 0.0, "parting_C6–H7_Å": 1.51, "forming_H7–O20_Å": 1.22, "bonded": "Mo to 4 Mo; C to 2 Mo; H to 1 Mo; C to 1 Mo; C to 3 Mo (×2); O to 2 Mo; O to 1 Mo; O to 3 Mo"}, "after": {"eV_against_the_top_on_the_structures_mesh": -0.75, "parting_C6–H7_Å": 2.93, "forming_H7–O20_Å": 0.98, "bonded": "Mo to 4 Mo; C to 2 Mo (×2); C to 3 Mo (×2); O to 2 Mo; O to 1 Mo; O to 3 Mo"}}, "at_the_top": {"bonds_to_the_slab_Å": {"Mo1–Mo(s)": [2.65, 2.96, 3.03, 3.15], "C6–Mo(s)": [2.28, 2.3], "H7–Mo(s)": [1.98], "C8–Mo(s)": [2.43], "C14–Mo(s)": [2.08, 2.34, 2.39], "O15–Mo(s)": [2.14, 2.23], "C16–Mo(s)": [2.3, 2.42, 2.48], "O17–Mo(s)": [2.18], "O20–Mo(s)": [2.08, 2.14, 2.2]}, "own_bonds_Å": {"Mo1–C2": 2.31, "Mo1–C4": 2.56, "C2–C4": 1.41, "C4–C6": 1.46, "C6–C8": 1.46, "C8–C10": 1.45, "Mo1–C12": 2.45, "C2–C12": 1.44, "C10–C12": 1.39, "Mo1–C14": 2.1, "C14–O15": 1.34, "Mo1–C16": 1.99, "C16–O17": 1.26, "Mo1–C18": 2.02, "C18–O19": 1.15, "H7–O20": 1.22}, "bader_charge_e": -2.6, "bader_charges_e": {"Mo1": 1.08, "C2": -0.13, "C4": -0.11, "C6": -0.48, "C8": -0.23, "C10": -0.03, "C12": -0.11, "C14": -0.17, "O15": -1.04, "C16": 0.15, "O17": -1.08, "C18": 0.89, "O19": -1.08, "O20": -1.06}, "work_function_eV": {"the_layer_alone": 5.62, "with_it": 5.32}, "wavenumbers_cm-1": "1467i 50 63 89 123 140 155 163 182 194 218 260 288 299 308 312 334 372 378 403 413 417 436 443 450 468 475 476 513 557 574 593 631 780 791 820 903 931 937 966 991 1027 1093 1128 1141 1164 1221 1298 1357 1384 1409 1432 1487 1510 1996 2889 3088 3095 3105 3111", "to_the_nearest_spectators_Å": ["H5–O(l) 2.15", "H9–O(l) 2.34", "O15–O(l) 2.56"], "structure_Å": "Mo1 0.00 0.00 2.04; C2 -1.56 -0.47 3.68; H3 -1.61 0.29 4.46; C4 -2.46 -0.44 2.60; H5 -3.10 0.43 2.52; C6 -2.75 -1.60 1.76; H7 -4.23 -1.33 1.74; C8 -1.91 -2.78 1.97; H9 -2.39 -3.77 1.98; C10 -0.81 -2.67 2.91; H11 -0.14 -3.52 3.02; C12 -0.67 -1.59 3.78; H13 0.05 -1.66 4.60; C14 1.95 -0.17 1.26; O15 3.24 -0.10 1.60; C16 -0.47 1.88 1.59; O17 -0.80 3.04 1.96; C18 1.05 0.79 3.57; O19 1.70 1.33 4.35; O20 -5.15 -0.70 1.22; Mo(s) 1.37 -1.54 -0.19; Mo(s) 0.74 1.16 -0.23; Mo(s) -1.35 -1.58 -0.07; Mo(s) -1.96 1.03 -0.21; Mo(s) -3.92 -1.59 -0.20; Mo(s) 3.37 1.21 -0.08; Mo(s) 4.19 -1.40 0.06; Mo(s) -0.21 3.65 -0.04; Mo(s) -6.63 -1.51 -0.09; Mo(s) -4.77 1.01 -0.11; O(l) -3.28 1.93 0.99; O(l) -3.42 -5.66 1.05; O(l) 5.71 -0.55 1.10"}}, "notes": ["Some of the clean face's values are from a cell of another width.", "The two faces' tops are bound in unlike ways, so their difference includes a change of path."], "doubts": ["Some of these results are doubtful; see the notes after them."], "notes_on_the_results": {"doubts": ["On PET-MAD 14 of 112 starts of Mo(C6H6)(CO)3* on the clean face broke up, so it may split as it lands. Its state is only the lowest that stayed whole."]}, "run_times": ["a search for a fragment's layers with the learned potential PET-MAD (137 atoms): 3,365 s on 16 vCPUs (AMD EPYC).", "anneals by molecular dynamics, and relaxations with a learned potential, and not DFT (116 atoms): 121 s on one shared H100.", "relaxations with a learned potential, and not DFT (116 atoms): 2 s on one shared H100.", "rev-vdW-DF2 relaxation of a slab in our DFT code, 4 runs (116 atoms): 97 to 156 s each on 16 vCPUs (AMD EPYC).", "rev-vdW-DF2 single point on a slab in our DFT code, with a search for lower electronic states, 3 runs (116 atoms): 46 to 705 s each on 16 vCPUs (AMD EPYC).", "a search for a fragment's poses with the learned potential PET-MAD (119 atoms): 2,247 s on 16 vCPUs (AMD EPYC).", "a search for a step's saddles with the learned potential PET-MAD, 3 runs (120 to 136 atoms): 1,152 to 2,858 s each on 16 vCPUs (AMD EPYC, Intel Xeon).", "a search for a fragment's poses among spectators with the learned potential PET-MAD (135 atoms): 1,652 s on 16 vCPUs (Intel Xeon).", "rev-vdW-DF2 search for a saddle and its ends in our DFT code, with the learned potential PET-MAD choosing the steps, 2 runs (136 atoms): 2,597 to 4,570 s each on 16 vCPUs (Intel Xeon).", "r²SCAN+rVV10 single point on a slab in our DFT code, with a search for lower electronic states, 2 runs (116 to 136 atoms): 382 to 399 s each on 16 vCPUs (AMD EPYC).", "optB88-vdW single point on a slab in our DFT code, with a search for lower electronic states, 2 runs (116 to 136 atoms): 96 to 119 s each on 16 vCPUs (AMD EPYC).", "RPBE single point on a slab in our DFT code, with a search for lower electronic states, 2 runs (116 to 136 atoms): 96 to 327 s each on 16 vCPUs (AMD EPYC, Intel Xeon).", "a run of our DFT code that needed more memory (136 atoms): 743 s on 16 vCPUs (Intel Xeon).", "rev-vdW-DF2 single point on a slab in our DFT code, with a search for lower electronic states (136 atoms): 342 s on 32 vCPUs (AMD EPYC).", "rev-vdW-DF2 force constants of an adsorbate by finite differences in our DFT code, 4 runs (136 atoms): 1,082 to 3,086 s each on 16 vCPUs (AMD EPYC, Intel Xeon)."]}